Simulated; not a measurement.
{"formula": "SrCa8Sb6", "space_group": "R-3", "property": "surface energy and band edges", "of": {"face": "(1 0 -1 0)", "termination": "SrCa8Sb6, with SrCa8Sb6 at 2.55 Å beneath it as cut"}, "method": {"name": "r²SCAN+rVV10 on a slab, with HSE06 for the band edges that are marked so", "program": "dft", "known_error": "In our tests on ten faces, ionisation energies were on average 0.4 eV off in HSE06 and 0.8 in r²SCAN, and up to 1.1 and 1.7 too low (MgO), and seven faces' affinities 0.3 and 0.4 eV off on average, and up to 0.9 and 1.2; the surface energy is untested."}, "notes": ["The slab is bare and stoichiometric. A learned potential (PET-OMat) chose its cut and starting positions, from which r²SCAN+rVV10 relaxed it, with its middle held. A reconstruction may have been missed.", "The values leave out spin–orbit coupling.", "The remaining notes are on the crystal's structure and ground state.", "The gap in r²SCAN+rVV10 is typically 20 to 30% too narrow, by our tests."], "values": {"surface_energy_J_per_m2": 0.77, "ionisation_energy_eV": 3.93, "electron_affinity_eV": 2.63, "ionisation_energy_hse06_eV": 3.99, "electron_affinity_hse06_eV": 2.46, "gap_at_face_eV": 1.3, "tensile_surface_stress_averaged_over_directions_N_per_m": 0.8, "outer_atoms_move_out_from_slab_middle_A": {"Sb": 0.08, "Ca": {"least": -0.46, "greatest": 0.12}, "Sr": -0.23}}, "structure": {"cell": {"a": 8.846, "c": 22.796}, "sites": [["Sr", "3a", 0, 0, 0], ["Ca", "6c", 0, 0, 0.3331], ["Ca", "18f", 0.0011, 0.3322, 0.1151], ["Sb", "18f", 0.0009, 0.3378, 0.924]], "relaxed_in": "r²SCAN+rVV10", "starting_structure": "a calculated one from the Alexandria database", "slab": {"atoms": 105, "thickness_A": 17.9, "surface_cell": {"a": 8.85, "b": 22.8, "gamma": 90.0}}}, "ground_state": {"method": "r²SCAN+rVV10", "program": "dft", "energy_above_hull_meV_per_atom": 25, "magnetic_order": "none"}, "notes_on_the_results": {"notes": ["The cut breaks 9.9 Ca–Sb (3.06 to 3.41 Å) and 2.0 Sr–Sb (3.45 Å) bonds per nm², besides 6.9 Ca–Ca (3.77 to 3.95 Å) and 2.0 Sr–Ca (3.94 Å) contacts, for the two new faces together."]}, "run_times": {"this_property": ["The learned potential PET-OMat, first guess at the structure, which DFT may not use (15 atoms): 8 s on 4 vCPUs (AMD EPYC).", "The learned potential PET-OMat, screening and relaxations of candidate slabs, 3 runs (at most 128 atoms): from 37 s (1 face) to 5.9 min (13 faces) on 16 vCPUs, summing to 7.6 min.", "r²SCAN+rVV10 relaxation in a fixed cell, 6 runs (cell with vacuum): from 20 s (30 atoms, 4 k-points, 5 steps) to 2.9 min (105 atoms, 2 k-points, 7 steps) on 16 vCPUs (Intel Xeon), summing to 9.1 min.", "r²SCAN+rVV10 single point, 9 runs: from 14 s (15 atoms, 42 k-points) to 1.7 min (105 atoms, 3 k-points, cell with vacuum) on 16 vCPUs (Intel Xeon), summing to 6.6 min.", "r²SCAN+rVV10 single point, 3 runs: from 20 s (15 atoms, 30 k-points) to 26 s (30 atoms, 4 k-points, cell with vacuum) on 4 vCPUs (Intel Xeon), summing to 68 s.", "r²SCAN+rVV10 single point with band energies, 3 runs (cell with vacuum): from 55 s (45 atoms, 9 k-points, bands at 8 k-points) to 4.4 min (75 atoms, 6 k-points, bands at 14 k-points) on 16 vCPUs (Intel Xeon), summing to 9.0 min.", "r²SCAN+rVV10 single point with band energies, 2 runs (15 atoms, bands at 1 k-point): 12 s (16 k-points) and 14 s (3×3×3 k-mesh) on 4 vCPUs (Intel Xeon).", "HSE06 single point with band energies (15 atoms, 3×3×3 k-mesh, bands at 2 k-points): 49 s on 16 vCPUs (Intel Xeon).", "HSE06 single point, 3 runs (cell with vacuum): from 66 s (30 atoms, 4 k-points) to 4.5 min (75 atoms, 2 k-points) on 16 vCPUs (Intel Xeon), summing to 8.2 min.", "Together these used 11 vCPU-hours.", "These runs were for 3 cuts of its faces together."]}}